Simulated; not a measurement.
{"formula": "MgI2", "space_group": "P-3m1", "property": "Seebeck coefficient against doping and temperature", "of": {"carriers": "electrons"}, "method": {"name": "Boltzmann equation at a constant relaxation time, on HSE06's bands with spin–orbit coupling, as our own script fitted them to its levels and r²SCAN's", "program": "Our DFT code and BoltzTraP2 26.3.1", "known_error": "In our only tests with gaps over 1 eV in r²SCAN, on three oxides and TiCoSb, whose gaps reach 2.2 eV, it fell short of all 14 measured coefficients, typically by a third."}, "notes": ["BoltzTraP2 interpolated the bands from 379 k-points that symmetry leaves distinct, and misses further points near the edges by about 1 meV.", "Each mass is that of one parabolic band with as many electrons and the same conductivity or Seebeck coefficient.", "The values without an axis are for grains of all orientations side by side.", "While one sign of carrier conducts, the coefficient depends on how the relaxation time changes with energy, and not on its length. The second set of values has scattering in proportion to the density of states, which in doped crystals missed measurements by more, nearly always falling short, and sometimes had the wrong sign.", "The highest power factor is sought among the dopings of 10¹⁷ to 10²¹ per cm³ that give the coefficient the carriers' own sign, and leave the Fermi level within 0.5 eV of the gap.", "Doping only moves the Fermi level in the static crystal's bands, which is crude at 10²¹ per cm³. Phonon drag and polarons are left out, and whether the crystal can be so doped or so heated isn't calculated.", "The remaining notes are on the crystal's structure and ground state.", "The gap of a halide in r²SCAN+rVV10 is typically 25 to 35% too narrow, by our tests.", "With spin–orbit coupling a gap in r²SCAN+rVV10 is usually too narrow, so it needn't be nearer the real one than the gap without."], "structure": {"cell": {"a": 4.154, "c": 6.881}, "sites": [["Mg", "1a", 0, 0, 0], ["I", "2d", "1/3", "2/3", 0.2425]], "relaxed_in": "r²SCAN+rVV10", "starting_structure": "a measured one from the Crystallography Open Database"}, "values": {"net_doping_per_cm3": [1e+18, 1e+19, 1e+20, 1e+21], "seebeck_coefficient_microvolt_per_K": {"300 K": [-577, -380, -192, -52], "600 K": [-662, -464, -269, -94], "900 K": [-708, -510, -313, -127]}, "seebeck_coefficient_with_scattering_by_density_of_states_microvolt_per_K": {"300 K": [-522, -326, -148, -43], "600 K": [-620, -422, -231, -77], "900 K": [-672, -474, -278, -102]}, "seebeck_coefficient_by_axis_microvolt_per_K": {"a": {"300 K": [-581, -384, -196, -54], "600 K": [-666, -468, -273, -96], "900 K": [-711, -512, -315, -128]}, "c": {"300 K": [-546, -349, -159, -23], "600 K": [-620, -422, -227, -64], "900 K": [-671, -473, -278, -115]}}, "conductivity_over_relaxation_time_1e18_per_ohm_m_s": {"300 K": [0.055, 0.55, 5.4, 48], "600 K": [0.051, 0.51, 5.1, 46], "900 K": [0.048, 0.48, 4.8, 44]}, "conductivity_over_relaxation_time_by_axis_1e18_per_ohm_m_s": {"a": {"300 K": [0.073, 0.73, 7.2, 67], "600 K": [0.07, 0.7, 7.0, 65], "900 K": [0.067, 0.67, 6.7, 63]}, "c": {"300 K": [0.021, 0.2, 1.8, 8.3], "600 K": [0.014, 0.14, 1.3, 7.8], "900 K": [0.011, 0.11, 1.1, 7.6]}}, "fermi_level_above_the_conduction_band_bottom_eV": {"300 K": [-0.11, -0.05, 0.02, 0.18], "600 K": [-0.27, -0.15, -0.03, 0.17], "900 K": [-0.46, -0.28, -0.09, 0.15]}, "conductivity_mass_in_electron_masses": {"300 K": [0.51, 0.51, 0.52, 0.59], "600 K": [0.55, 0.55, 0.55, 0.61], "900 K": [0.58, 0.58, 0.59, 0.63]}, "seebeck_mass_in_electron_masses": {"300 K": [1.9, 1.9, 1.9, 1.8], "600 K": [1.8, 1.8, 1.8, 1.7], "900 K": [1.8, 1.8, 1.7, 1.6]}, "highest_power_factor_over_relaxation_time_1e10_W_per_m_K2_s": {"300 K": 21, "600 K": 49, "900 K": 76}, "doping_at_that_power_factor_per_cm3": {"300 K": 2e+20, "600 K": 4e+20, "900 K": 6e+20}, "seebeck_coefficient_at_that_power_factor_microvolt_per_K": {"300 K": -141, "600 K": -156, "900 K": -165}, "gap_of_these_bands_eV": 4.09}, "ground_state": {"method": "r²SCAN+rVV10", "program": "our DFT code", "energy_above_hull_meV_per_atom": 0, "magnetic_order": "none"}, "repeats": [{"of": "Boltzmann transport at a constant relaxation time", "report": ["VASP repeated HSE06, without spin–orbit coupling and on a coarser k-mesh, at 52 of the fit's k-points, chiefly those near the carriers' band edges. Its levels near the edges there differ from our DFT code's by up to 48 meV, and the fit was made again with those differences added. What the finer mesh and the coupling do to the bands is still our DFT code's, and is unchecked. The interpolation, the sums and what is assumed of the scattering are the same for both codes.", "The bands then have a gap of 4.08 eV.", "At the same dopings, the Seebeck coefficients in μV/K are −577, −379, −191 and −52 at 300 K; −662, −464, −268 and −95 at 600 K; −708, −510, −313 and −128 at 900 K.", "The doped conductivities over the relaxation time, in 10¹⁸/(Ω m s), are 0.055, 0.55, 5.4 and 47 at 300 K; 0.051, 0.51, 5.1 and 46 at 600 K; 0.048, 0.48, 4.8 and 44 at 900 K."], "run_times": {"this_calculation": ["Our DFT code, HSE06 single point with band energies, 9 runs (3 atoms, 36 k-points): from 8 s to 16 s (both of those: bands at 6 k-points) on 16 vCPUs (Intel Xeon), summing to 90 s.", "BoltzTraP2, band interpolation and Boltzmann transport (3 atoms, 6 bands, 379 irreducible k-points): 6 s on 4 vCPUs (AMD EPYC).", "BoltzTraP2, band interpolation and search for valleys (3 atoms, 6 bands, 379 irreducible k-points): 5 s on 4 vCPUs (AMD EPYC)."]}}], "notes_on_the_results": {"notes": ["The bands are r²SCAN's, corrected by a fit to HSE06's own levels at 60 k-points. Near the edges the fit misses a point that is left out of it by about 2 meV, on average.", "The bands have a gap of 4.09 eV, against a gap of 3.79 eV in r²SCAN with spin–orbit coupling.", "Within 0.3 eV of their bottom, the conduction bands have minima at a point near k = (0, 0.47, 0.32) (6 valleys) and at Γ (one valley, 0.28 eV higher). Here k is in the reciprocal axes of the conventional cell. Valleys with a barrier of under 15 meV between them count as one."]}, "run_times": {"this_property": ["Our DFT code, r²SCAN single point, 2 runs (3 atoms): 6 s (144 k-points) and 7 s (450 k-points) on 4 vCPUs (AMD EPYC).", "Our DFT code, r²SCAN single point with band energies, 2 runs (3 atoms, 144 k-points): 6 s (bands at 54 k-points) and 8 s (bands at 83 k-points) on 4 vCPUs (AMD EPYC).", "Our DFT code, r²SCAN+SOC single point with band energies, 3 runs (3 atoms, 144 k-points): from 12 s (bands at 12 k-points) to 19 s (bands at 54 k-points) on 4 vCPUs (Intel Xeon), summing to 43 s.", "Our DFT code, r²SCAN+SOC single point with band energies, 2 runs (3 atoms, 144 k-points): 11 s (bands at 205 k-points) and 14 s (bands at 154 k-points) on 16 vCPUs (Intel Xeon).", "Our DFT code, HSE06+SOC single point with band energies, 2 runs (3 atoms, 75 k-points, light settings): 61 s (bands at 20 k-points) and 87 s (bands at 28 k-points) on 16 vCPUs (Intel Xeon).", "BoltzTraP2, band interpolation and Boltzmann transport (3 atoms, 5 bands, 379 irreducible k-points): 6 s on 4 vCPUs (AMD EPYC).", "BoltzTraP2, band interpolation and search for valleys (3 atoms, 5 bands, 379 irreducible k-points): 4 s on 4 vCPUs (AMD EPYC)."]}}